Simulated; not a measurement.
{"formula": "AgAlO2", "space_group": "R-3m", "property": "Raman spectrum", "method": {"name": "harmonic modes at Γ, from force constants, Born charges and Raman tensors by perturbation theory in r²SCAN, with Placzek's formula for a powder's areas at 532 nm and 300 K, off resonance", "program": "The DFT code, with our own scripts for the modes, their symmetries and their areas", "known_error": "In our tests on 40 insulators, half of 110 measured Raman lines were met within 1.4%, and nine in ten within 7%; the line of largest area was the one that is measured strongest in 8 of 10 crystals (whose spectra we took from memory), and no efficiency was set against a measured one."}, "notes": ["Strongest means of largest area. Widths aren't calculated, and a narrow line may stand taller.", "The remaining notes are on the crystal's structure and ground state.", "r²SCAN puts Cu's and Ag's filled d levels too high, so such a compound's gap is typically 0.8 to 1.5 eV too narrow, and can close."], "structure": {"cell": {"a": 2.88, "c": 18.39}, "sites": [["Ag", "3a", 0, 0, 0], ["Al", "3b", 0, 0, 0.5], ["O", "6c", 0, 0, 0.1148]], "relaxed_in": "r²SCAN", "starting_structure": "a calculated one from the Materials Cloud three-dimensional crystals database, as copied in the data set Massive Atomic Diversity"}, "values": {"lines_allowed_by_symmetry": 2, "strongest_line_cm-1": 712, "strongest_line_percent_of_area": 95, "strongest_line_efficiency_1e-9_per_cm_per_sr": 530, "total_efficiency_1e-9_per_cm_per_sr": 560, "lines": [{"frequency_cm-1": 414, "symmetry": "Eg", "area_percent_of_strongest": 6, "kinetic_energy_and_motion": "O 100%"}, {"frequency_cm-1": 712, "symmetry": "A1g", "area_percent_of_strongest": 100, "kinetic_energy_and_motion": "O 100%"}], "optical_modes_by_where_symmetry_allows_them": {"Raman": "A1g + Eg", "infrared": "2A2u + 2Eu"}, "mean_electronic_permittivity": 5.31}, "ground_state": {"method": "r²SCAN", "program": "dft", "energy_above_hull_meV_per_atom": 0, "magnetic_order": "none"}, "notes_on_the_results": {"notes": ["A separate calculation of its harmonic spectrum, by frozen waves, found no imaginary mode at its own wavevectors."]}, "run_times": {"this_property": ["r²SCAN DFPT Γ-point phonons, permittivity and Born charges with their ground state (4 atoms, 256 k-points, 256-point k-mesh for the field's response in a reduced basis): 69 s on 4 vCPUs (AMD EPYC).", "r²SCAN DFPT Raman tensors and χ⁽²⁾ with their ground state (4 atoms, 6×6×6 k-mesh, 14×14×14 k-mesh for the field's response in a reduced basis): 8.3 min on 16 vCPUs (Intel Xeon).", "Together these used 2.3 vCPU-hours."]}}